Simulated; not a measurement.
{"formula": "Ba6BiSe2I3", "space_group": "C2/m", "property": "electric field gradients and quadrupole couplings", "method": {"name": "r²SCAN+rVV10", "program": "dft", "known_error": "In our tests on 74 crystals, 83 quadrupole couplings of various elements lay typically 10% from the measured ones, and within 25% four times in five, though small ones can be far off."}, "notes": ["The gradients are for atoms at rest. Vzz is the tensor's principal value of largest size. A coupling is the size of eQVzz/h, for the isotope's tabulated quadrupole moment Q (Stone, IAEA, INDC(NDS)-0833, 2021, and for Bi arXiv:2503.19488). A site's number counts its element's sites in the structure's order. The gradients are calculated with harder PAW data than usual, which can change the gradients at elements other than Bi by about a tenth.", "Spin–orbit coupling is left out, which can move the gradients at and beside Bi and I. In our tests it moved some heavy elements' by next to nothing, and Bi's in Bi₂Se₃ by over half.", "At Ba1, Ba2, Se, I1 and I2, a coarser mesh of k-points may change the gradient by up to a quarter, or by 0.04 × 10²¹ V/m² where it is small."], "structure": {"cell": {"a": 8.368, "b": 14.496, "c": 8.536, "beta": 109.08}, "sites": [["Ba", "4i", 0.2715, 0, 0.7802], ["Ba", "8j", 0.2464, 0.1721, 0.2225], ["Bi", "2a", 0, 0, 0], ["Se", "4g", 0, 0.3328, 0], ["I", "2d", 0, 0.5, 0.5], ["I", "4h", 0, 0.162, 0.5]], "relaxed_in": "r²SCAN+rVV10", "starting_structure": "a calculated one from the Alexandria database"}, "values": {"sites": {"Ba1": {"Vzz_1e21_V_per_m2": -2.94, "asymmetry": 0.42, "isotope": "137Ba", "quadrupole_coupling_size_MHz": 16.8, "highest_NQR_line_MHz": 8.62}, "Ba2": {"Vzz_1e21_V_per_m2": -2.84, "asymmetry": 0.49, "isotope": "137Ba", "quadrupole_coupling_size_MHz": 16.2, "highest_NQR_line_MHz": 8.43}, "Bi": {"Vzz_1e21_V_per_m2": 6.97, "asymmetry": 0.06, "Vzz_axis": "at 61° to its shortest bond (to Ba)", "isotope": "209Bi", "quadrupole_coupling_size_MHz": 71.2, "highest_NQR_line_MHz": 11.9}, "Se": {"Vzz_1e21_V_per_m2": 2.09, "asymmetry": 0.06}, "I1": {"Vzz_1e21_V_per_m2": 3.32, "asymmetry": 0.74, "isotope": "127I", "quadrupole_coupling_size_MHz": 55.2, "highest_NQR_line_MHz": 15.2}, "I2": {"Vzz_1e21_V_per_m2": 2.03, "asymmetry": 0.28, "isotope": "127I", "quadrupole_coupling_size_MHz": 33.7, "highest_NQR_line_MHz": 9.96}}}, "ground_state": {"method": "r²SCAN+rVV10", "program": "dft", "energy_above_hull_meV_per_atom": 1, "magnetic_order": "none"}, "notes_on_the_results": {"notes": ["By Löwdin's projections, Bi's p orbital along the axis of Vzz holds 1.32 electrons, and the two across it 1.30 each on average. These counts move charge from anions to cations, so they compare only between sites with like neighbours, and to about 0.03 electron. In our tests an imbalance of under 0.2 electron followed the gradient poorly."]}, "run_times": {"this_property": ["r²SCAN+rVV10 single point with electric field gradients, 2 runs (12 atoms, 800 eV cutoff): 94 s (192 k-points) and 4.9 min (448 k-points) on 16 vCPUs (Intel Xeon).", "r²SCAN+rVV10 single point (12 atoms, 192 k-points): 53 s on 16 vCPUs (Intel Xeon).", "Together these used 2.0 vCPU-hours."]}}